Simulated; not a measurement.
{"formula": "Ga8SbAs7", "space_group": "F-43m", "property": "point defect", "of": {"defect": "As on Sb's site"}, "method": {"name": "r²SCAN supercell at one k-point, searched from several starting structures in PBEsol, corrected for its size, and set against HSE06's band edges, with the energies of the states that are stable or nearly so from a larger supercell of 128 atoms", "program": "VASP 6.6.1, with our DFT code for the band edges and the permittivity, and pydefect 0.10.1 for the correction", "known_error": "This sort of defect wasn't checked systematically, but donors' levels deeper than 0.1 eV were 0.4 eV from measured ones on average, and anion vacancies' 0.6 eV; formation energies were 0.5 eV off for Schottky and Frenkel pairs, nearly all in halides, and a like calculation of neutral oxygen vacancies was 0.8 eV off; those tests had no larger supercell."}, "notes": ["Charges from +2 to −2 were calculated, in a supercell of 64 atoms whose images lie 11.5 Å apart. There, at one mean-value k-point, away from Γ, VASP relaxed 13 defect structures with PBEsol, and then, with r²SCAN, the best at each charge that the defect held. A relaxation stops, often at its first step in the second functional, once it is predicted to gain under 4 meV more in the first or 8 meV in the second, and that gain is counted. One that runs out of steps may have up to 50 meV left. The size correction (after Kumagai and Oba) uses a static permittivity of 13.2, from our DFT code's perturbation theory with r²SCAN. That functional gives this crystal a direct gap of only 0.55 eV, so the permittivity is a rough one, from a coarse k-mesh that avoids the points of high symmetry.", "An electron that might trap itself beside it wasn't sought. Only the nearest neighbours are listed, so longer bonds may be left out.", "The remaining notes are on the crystal's structure and ground state.", "With spin–orbit coupling a gap in r²SCAN is usually too narrow, so it needn't be nearer the real one than the gap without."], "caution": "Some of these results are doubtful; see the notes after them.", "values": {"host_band_gap_eV": 0.91, "stable_charges": [0], "transition_levels": [], "formation_energy_with_fermi_level_at_valence_band_top_eV": {"0": -0.36}, "formation_energy_with_fermi_level_in_mid_gap_eV": -0.36, "growth_for_these_energies": {"favours_the_defect": "most", "chemical_potentials_from_elements_at_0_K_eV": {"As": -0.44, "Sb": 0.0}, "in_equilibrium_with": ["the phases into which the crystal would decompose, in its place", "solid GaAs from the Materials Project"]}}, "structure": {"cell": {"a": 11.455}, "sites": [["Ga", "16e", 0.1295, 0.1295, 0.1295], ["Ga", "16e", 0.6247, 0.6247, 0.6247], ["Sb", "4a", 0, 0, 0], ["As", "4b", 0.5, 0.5, 0.5], ["As", "24g", 0.0001, 0.25, 0.25]], "relaxed_in": "r²SCAN", "starting_structure": "an ordered model of a disordered alloy, made by putting other elements into a structure from the Materials Project or the Crystallography Open Database and relaxing it with the learned potential PET-OMat"}, "ground_state": {"method": "r²SCAN", "program": "our DFT code", "energy_above_hull_meV_per_atom": 18, "magnetic_order": "none"}, "notes_on_the_results": {"notes": ["Its formation energy is below zero at every Fermi level, so either the crystal takes up this defect in bulk, or a competing phase that would limit it isn't listed.", "Aligned by the mean electrostatic potential, HSE06's valence-band top lies 0.16 eV below r²SCAN's, and its conduction-band bottom 0.23 eV above r²SCAN's, whose gap is 0.53 eV with the supercell's settings. These values leave out spin–orbit coupling, which narrows the ground state's gap by 0.14 eV. Unless it is said below, a deep level stays put while those edges move, so its depth changes by that edge's shift.", "With r²SCAN, VASP also relaxed the states that are stable or nearly so in a larger supercell, of 128 atoms whose images lie 16.2 Å apart, and corrected them likewise. That changed their energies by −0.01 eV at 0. The results include those changes, while the structures and any other state's energy are the first cell's. Counting from the valence-band top, the first cell alone gave no level in the gap.", "The defect is neutral at every Fermi level, with no level in the gap.", "At a charge of 0, it has 4 Ga at 2.44 Å, where Sb had 4 Ga at 2.57 Å.", "These energies put the crystal 18 meV per atom above its competing phases of other formulas, which is within the functional's error, so it is taken as level with them, which narrows the chemical potentials' range or fixes them.", "The remaining notes are on the crystal's structure and ground state.", "Without spin–orbit coupling, a narrow gap in r²SCAN of a compound of Sb, Te, Hg or Tl can be too wide as well as too narrow."]}, "run_times": {"this_property": ["Our DFT code, r²SCAN single point (16 atoms, 3×3×3 k-mesh): 9 s on 4 vCPUs (Intel Xeon Platinum 8488C).", "Our DFT code, HSE06 single point (16 atoms, 4×4×4 k-mesh): 40 s on 16 vCPUs (AMD EPYC).", "Our DFT code, r²SCAN single point with band energies (16 atoms, 4×4×4 k-mesh, bands at 4 k-points): 15 s on 4 vCPUs (Intel Xeon 6975P-C).", "Our DFT code, r²SCAN DFPT permittivity and Born charges with their ground state (16 atoms, 3×3×3 k-mesh): 7.4 min on 4 vCPUs (Intel Xeon Platinum 8175M).", "Our DFT code, r²SCAN DFPT Γ-point phonons with their ground state (16 atoms, 3×3×3 k-mesh): 15 min on 16 vCPUs (AMD EPYC).", "pydefect, finite-size charge corrections, 12 runs: 2 to 3 s each on 4 vCPUs (AMD EPYC), summing to 25 s.", "Its runs, timed or not, include those on the perfect crystal, and any on an element, but not those behind its hull of competing phases."]}}